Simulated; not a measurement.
{"series": "Loss of Me from MMe2(tmeda) as a radical, in the gas", "what_changes": "the central atom, M", "about": "These values are gathered from the members' own records, and the series may have further members that aren't given here. A pair of members is compared in the methods that have both. The methods disagree on it if two put it in opposite orders, each by more than any stated margin, and it's otherwise too close to tell if one is within that margin. Signs are counted likewise. A percentage is null where the mean size is within the margin. Agreement between methods doesn't show that they're right.", "quantities": [{"quantity": "the reaction's enthalpy at 298 K, in kJ/mol", "methods_and_checks": ["Single points, in Gaussian bases, on PBE0-D3(BJ) structures, with shared vibrational and spin–orbit terms. CCSD(T) is in a triple-zeta basis, with MP2's correction to quadruple zeta. A member may never have been made. The check that follows covers only the members that are marked as within it. On 30 measured transition metals' bond enthalpies (nearly all to F, Cl or methyl, and none of them to Zr or Hf), ωB97M-V is off by a mean of 18 kJ/mol (4.8%), and passes the marks that were set beforehand."], "members": [{"member": "NiMe2(tmeda)", "note": "It's within the check. ωB97M-V's reaction energy is 34 kJ/mol below CCSD(T)'s 245 (both electronic), so the main value is unsure. Its own record has more doubts.", "ωB97M-V": 193.6, "PBE0-D3(BJ)": 185.9, "r²SCAN-D4": 210.9, "ωB97M(2)": 253.7, "CCSD(T)": 227.8}, {"member": "PdMe2(tmeda)", "ωB97M-V": 254.2, "PBE0-D3(BJ)": 251.0, "r²SCAN-D4": 252.0, "ωB97M(2)": 271.3, "CCSD(T)": 271.0}, {"member": "PtMe2(tmeda)", "ωB97M-V": 310.4, "PBE0-D3(BJ)": 305.0, "r²SCAN-D4": 293.1, "ωB97M(2)": 323.9, "CCSD(T)": 317.2}], "agreement": {"margin": 4.0, "all methods": {"on_each_member's_sign": {"agree": 3, "disagree": 0}, "on_each_pair's_order": {"agree": 3, "disagree": 0}}, "PBE0-D3(BJ) against ωB97M-V": {"on_each_member's_sign": {"agree": 3, "disagree": 0}, "on_each_pair's_order": {"agree": 3, "disagree": 0}, "mean_difference": -5.43, "mean_absolute_difference_as_percent_of_the_mean_size": 2.1, "mean_absolute_difference_in_changes_between_members_as_percent_of_their_mean_size": 3.9}, "r²SCAN-D4 against ωB97M-V": {"on_each_member's_sign": {"agree": 3, "disagree": 0}, "on_each_pair's_order": {"agree": 3, "disagree": 0}, "mean_difference": -0.733, "mean_absolute_difference_as_percent_of_the_mean_size": 4.9, "mean_absolute_difference_in_changes_between_members_as_percent_of_their_mean_size": 29.6}, "ωB97M(2) against ωB97M-V": {"on_each_member's_sign": {"agree": 3, "disagree": 0}, "on_each_pair's_order": {"agree": 3, "disagree": 0}, "mean_difference": 30.2, "mean_absolute_difference_as_percent_of_the_mean_size": 12.0, "mean_absolute_difference_in_changes_between_members_as_percent_of_their_mean_size": 39.9}, "CCSD(T) against ωB97M-V": {"on_each_member's_sign": {"agree": 3, "disagree": 0}, "on_each_pair's_order": {"agree": 3, "disagree": 0}, "mean_difference": 19.3, "mean_absolute_difference_as_percent_of_the_mean_size": 7.6, "mean_absolute_difference_in_changes_between_members_as_percent_of_their_mean_size": 23.5}}}, {"quantity": "the length of the bond that breaks, in Å", "methods_and_checks": ["Relaxed in PBE0-D3(BJ), in the DFT code. On 33 measured gas-phase bond lengths, PBE0-D3(BJ) is off by a mean of 0.009 Å (0.5%), and passes the marks that were set beforehand."], "members": [{"member": "NiMe2(tmeda)", "PBE0-D3(BJ)": 1.904}, {"member": "PdMe2(tmeda)", "PBE0-D3(BJ)": 2.015}, {"member": "PtMe2(tmeda)", "PBE0-D3(BJ)": 2.019}]}]}